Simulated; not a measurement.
{"property": "capture of carriers at a defect's level", "host": "monoclinic HfO₂", "formula": "HfO2", "space_group": "P2_1/c", "defect": "Mg on a site of Hf next to Si on a site of Hf", "symbol": "Mg_Hf–Si_Hf", "level": "(-1/-2)", "method": "Every value is calculated by DFT, and not measured, in our plane-wave PAW DFT code. Each is under its method's name: the screened hybrid HSE06; DD-r²SCAN, which is r²SCAN with a share of 1/ε∞ = 0.22 of unscreened exact exchange; the middle-range hybrid HISS; or plain r²SCAN, whose gap is too narrow. The cell has 144 sites, on r²SCAN's lattice, with one mean-value k-point and smooth cutoffs centred on 510 eV (HSE06 and HISS) and 540 eV (DD-r²SCAN and r²SCAN). Each charge's start came from a search of many sites, shapes and spins in r²SCAN and HSE06, on an earlier build. HSE06 relaxed those starts. To find two states that a downhill path joins, one charge's structure is then given the other charge and relaxed. Each method relaxed both states at those spins, and followed each along the line through the minima, with closed shells kept unpolarised. Lower electronic states were searched for at both minima's structures, and not at the other points. The points take a looser SCF tolerance than the default, which moved a test's energy by under 0.2 meV. Where the carrier leaves its orbital on the defect, the difference of the two curves is extended as a straight line. Levels have Kumagai and Oba's correction (Phys. Rev. B 89, 195205), and count from that method's own band edges. The ions beyond the cell are added, as a second vibration that a point charge displaces, to the relaxation energies, Huang–Rhys factors, light, barriers and cross-sections. Cross-sections follow Alkauskas, Yan and Van de Walle (Phys. Rev. B 90, 075202), on each method's anharmonic curves. All take HSE06's electron–phonon coupling with the bands within 26 meV of the edge, uncorrected for the cell's charge, and a point charge's Sommerfeld factor at HSE06's harmonic mean mass. That analysis is by our own code. There is no spin–orbit coupling, dispersion term, vibrational entropy or narrowing of the gap by vibrations.", "lab_check": {"result": "This kind missed most of the marks that were set before it was compared with measurements. Only its levels passed. The figures are HSE06's, mostly for Si, Ge and GaN, and no gate oxide or silicon nitride was checked.", "levels": "Passed in HSE06 and DD-r²SCAN, and missed in the other two. 55 of 57 were found, and missed by 0.13 eV on average (10% of the gap), and by up to 0.67. DD-r²SCAN's missed by 0.13, HISS's by 0.18 and r²SCAN's by 0.28. Differences within a host missed by 0.14 eV, which is 90% of their mean size, though those over 0.2 eV had the right sign in 93% of pairs. The only three in oxides (Ga₂O₃ and ZnO) were all about 0.4 eV too shallow (34 to 71% of their depth). HSE06's gaps of GaN and AlN are 8% too narrow, and the other hybrids' 5 to 16% too wide. Oxides' gaps may be further off.", "relaxation_energies": "Missed. 20 were too large by 0.17 eV on average (53% of the measured mean), as an offset and not a factor, and the other hybrids' were larger still. In GaN about 0.07 eV of that comes from how the measured ones are defined. Changes within a host were good to 28%, and those over 0.1 eV had the right sign in 96% of pairs. Ten phonon energies were 37% too low, largely as they leave out the ions beyond the cell.", "light": "Missed. All 16 energies were too low, by 0.45 eV on average (17%; DD-r²SCAN's missed by 12% and HISS's by 11%) and by up to 1.3 in ZnO, though changes over 0.2 eV within a host all had the right sign. Ten widths in GaN were within 11% on average, but their order was unreliable.", "cross_sections": "Missed badly. 30 of 44 got a value. The 16 that release under three times their relaxation energy were off by a median factor of 10, and by up to 10⁵. The other 14 were off by a median factor of about 6,000, and by up to 10¹⁰ or more, nearly all too low, as were all 7 at attractive centres.", "barriers": "Missed. The cross-sections' own had a value for only 11, which missed by 0.02 eV on average, or as much as their size. Of the 16 classical barriers on the curves, 8 were under 0.1 eV, and the rest were 0.12 to 2.3 eV. So a high barrier or a small cross-section here doesn't show that the real capture is slow."}, "known_error": "A random sample, of 69 levels of 25 defects, was repeated in HSE06 in a cell about twice as large, at one k-point. In gaps over 2 eV the levels moved by 0.3% of the gap on average, the relaxation energies by 1.5% of their mean and the barriers by 5% of theirs. In narrower gaps those were 1.3%, 7% and 27%, the last mostly in a few cases. Cross-sections typically moved under twofold, but at worst by over 10⁵ (in Ge). By the later, fuller set of those repeats, about one in nine distances between the minima, and one in seven Huang–Rhys factors, moved by 10% or more. Searching 26 crossings in all coordinates changed their barriers by about 20% of their mean, and lowered 5 by over 0.1 eV. In a small cell, VASP's HSE06 repeated 172 sums of the two relaxation energies to 0.3% of their mean in the wider gaps, and to 0.5% in the narrower. In one more it ended in another electronic state, and was 55% higher. A barrier that rests on an extended curve is rough. Searching 61 defects again, with three times the random moves, found a lower state at 7 of their 183 stable charges (4%).", "definitions": "Q is the mass-weighted distance along the straight line from the higher charge's minimum (x = 0) to the lower's (x = 1). A charge's relaxation energy is its energy at the other's structure above its own minimum. Its phonon energy is from the cell's curvature along Q about that minimum, and its Huang–Rhys factor counts the phonons in its relaxation. A barrier on the curves is the least classical energy at which the two states meet, with the carrier at its band's edge. Tunnelling or a crossing off the line can make a real activation energy far lower, and a repulsive centre's field adds to it. Marcus's is (released − λ)²/4λ, for the mean relaxation energy λ, where the two are within twofold. A capture is inverted if it releases more than the final charge's relaxation energy. Light's energies are vertical ones, between the level and that band's edge. They're given where they lie in the gap and both charges keep the carrier on the defect, and don't show that it glows. A width is at half height, for a Gaussian. It takes one vibration along the line for all those in the cell, and so is narrower than they would give wherever soft and stiff ones both take part. A cross-section is for direct capture by many phonons alone, into one final structure, and is the coefficient over √(3kT/m), with the density-of-states mass. It leaves out capture through excited or hydrogen-like states, other vibrations, Auger capture and light, so a real one can be far larger. The carrier is taken to be in its band, though many oxides trap holes by themselves. A host's atom between the sites, with an empty site beside it, has sometimes just swung aside by about 1 Å, with its bonds whole. A small v is a vacancy.", "notes_with_values_in_HSE06_unless_they_name_another_method": ["In this host HSE06 traps a hole with no defect, about 0.11 eV from its band's edge. So a defect binds one only by as much as its level is deeper than that.", "Some of these results are doubtful; see the notes after them."], "band_gap_eV": {"HSE06": 5.72, "DD-r²SCAN": 6.58, "HISS": 6.58, "r²SCAN": 4.59}, "level_above_valence_band_eV": {"HSE06": 1.67, "DD-r²SCAN": 1.92, "HISS": 2.15, "r²SCAN": 0.97}, "distance_between_the_minima_u½Å": {"HSE06": 4.06, "DD-r²SCAN": 5.84, "HISS": 3.91, "r²SCAN": 3.93}, "longest_move_of_an_atom_Å": {"HSE06": 0.42, "DD-r²SCAN": 0.66, "HISS": 0.4, "r²SCAN": 0.42}, "part_of_each_relaxation_energy_from_ions_beyond_the_cell_eV": 0.28, "states": [{"charge": -1, "net_spin_μB": 1, "structure_in_HSE06": "One Mg lies on a 7-fold site of Hf, with 6 O at 2.05 to 2.30 Å. One Si lies 0.47 Å from a 7-fold site of Hf, with 5 O at 1.66 to 1.84 Å. Those two atoms are 4.25 Å apart.", "relaxation_is_a_rough_one_from_an_extended_curve_in": "HSE06, DD-r²SCAN, HISS and r²SCAN", "relaxation_energy_eV": {"HSE06": 1.63, "DD-r²SCAN": 1.9, "HISS": 1.84, "r²SCAN": 1.45}, "phonon_energy_meV": {"HSE06": 32, "DD-r²SCAN": 46, "HISS": 34, "r²SCAN": 30}, "Huang_Rhys_factor": {"HSE06": 46.0, "DD-r²SCAN": 39.0, "HISS": 49.0, "r²SCAN": 43.0}}, {"charge": -2, "net_spin_μB": 0, "structure_in_HSE06": "One Mg lies on a 7-fold site of Hf, with 7 O at 2.06 to 2.60 Å. One Si lies 0.39 Å from a 7-fold site of Hf, with 5 O at 1.67 to 1.98 Å. Those two atoms are 3.67 Å apart.", "relaxation_energy_eV": {"HSE06": 1.84, "DD-r²SCAN": 2.08, "HISS": 1.99, "r²SCAN": 1.65}, "phonon_energy_meV": {"HSE06": 28, "DD-r²SCAN": 32, "HISS": 29, "r²SCAN": 28}, "Huang_Rhys_factor": {"HSE06": 58.0, "DD-r²SCAN": 60.0, "HISS": 62.0, "r²SCAN": 52.0}}], "electron_capture": {"reaction": "Mg_Hf–Si_Hf(-1) + e⁻ → Mg_Hf–Si_Hf(-2)", "centre": "repulsive", "energy_released_eV": {"HSE06": 4.05, "DD-r²SCAN": 4.66, "HISS": 4.43, "r²SCAN": 3.61}, "barrier_on_the_curves_eV": {"DD-r²SCAN": "over 2.5"}, "Marcus's_barrier_eV": {"HSE06": 0.77, "DD-r²SCAN": 0.9, "HISS": 0.82, "r²SCAN": 0.68}, "emitted_light_eV": {"HSE06": 2.21, "DD-r²SCAN": 2.58, "HISS": 2.44, "r²SCAN": 1.96}, "its_width_at_0_K_eV": {"HSE06": 0.63, "DD-r²SCAN": 0.51, "HISS": 0.67, "r²SCAN": 0.6}, "direct_multiphonon_cross_section_at_300_K_cm²": {"HSE06": "under 1e-24", "HISS": "under 1e-24", "r²SCAN": 4.3e-24}, "in_HSE06": {"coupling_eV_per_u½Å": 0.028, "coupling_taken_at": "Mg_Hf–Si_Hf(-1)", "Sommerfeld_factor_at_300_K": 0.009}}, "hole_capture": {"reaction": "Mg_Hf–Si_Hf(-2) + h⁺ → Mg_Hf–Si_Hf(-1)", "centre": "attractive", "energy_released_eV": {"HSE06": 1.67, "DD-r²SCAN": 1.92, "HISS": 2.15, "r²SCAN": 0.97}, "barrier_rests_on_an_extended_curve_in": "HSE06, DD-r²SCAN, HISS and r²SCAN", "barrier_on_the_curves_eV": {"HSE06": 0.0, "DD-r²SCAN": 0.0, "HISS": 0.01, "r²SCAN": 0.04}, "Marcus's_barrier_eV": {"HSE06": 0.0, "DD-r²SCAN": 0.0, "HISS": 0.01, "r²SCAN": 0.05}, "absorbed_light_that_frees_the_carrier_eV": {"HSE06": 3.51, "DD-r²SCAN": 4.0, "HISS": 4.14, "r²SCAN": 2.63}, "doubts_on_the_cross_section": "The coupling along the line is very weak, as it is where symmetry forbids it, so other vibrations, or a band just past the edge, may carry the capture. An attractive centre often captures much faster through its hydrogen-like states.", "direct_multiphonon_cross_section_at_300_K_cm²": {"HSE06": 2.8e-16, "HISS": 1.6e-16, "r²SCAN": 4.9e-17}, "its_range_among_the_hybrids_in_decades": 0.2, "in_HSE06": {"coupling_eV_per_u½Å": 0.0004, "coupling_taken_at": "Mg_Hf–Si_Hf(-1)", "Sommerfeld_factor_at_300_K": 30.0, "coefficient_at_300_K_cm³_per_s": 1.8e-09, "cross_section_cm²": {"150 K": 6.5e-16, "450 K": 1.6e-16}, "its_activation_energy_near_300_K_eV": -0.03}}, "agreement_between_methods": {"the_level_lies": {"in the gap's lower half": "HSE06, DD-r²SCAN, HISS and r²SCAN"}, "the_lower_barrier_on_the_curves_is": {"the hole's": "HSE06, DD-r²SCAN, HISS and r²SCAN"}, "the_electron's_capture_is": {"inverted": "HSE06, DD-r²SCAN, HISS and r²SCAN"}, "the_hole's_capture_is": {"inverted": "HSE06, DD-r²SCAN and HISS", "not inverted": "r²SCAN"}, "range_of_λ_among_the_hybrids_as_percent_of_its_mean": 13}, "atoms_in_HSE06": {"orbital_that_takes_the_carrier": "By Löwdin's projections at x = 0.5 and one k-point, which can make like atoms differ, it has 42% on O2 (mostly p) and 40% on O13 (mostly p), and 6% on the half of the atoms that is furthest from the defect.", "bonds_and_near_distances_that_change_most_Å_from_-1_to_-2": ["O2–Mg1 3.097 → 2.306", "O2–O13 2.08 → 2.54", "O10–Mg1 2.243 → 2.601", "O8–Mg1 2.101 → 2.436", "O3–Si1 1.768 → 1.978", "O5–Hf2 2.469 → 2.600", "Hf1–O14 2.123 → 2.219"], "columns": "atom | place at x = 0, in Å from the defect's middle | move to x = 1, in Å | moments at x = 0 and 1, in μB | Bader charges likewise", "nearest_atoms": ["Mg1 | -1.44 1.53 0.30 | 0.32 -0.25 0.03 | 0.00 0.00 | 1.77 1.77", "Si1 | 1.44 -1.53 -0.30 | -0.11 0.15 0.06 | 0.01 0.00 | 3.29 3.25", "O1 | -0.05 -2.27 -0.38 | -0.01 -0.03 -0.04 | 0.01 0.00 | -1.53 -1.52", "O2 | 1.17 -0.10 0.60 | -0.42 0.08 0.00 | 0.50 0.00 | -1.18 -1.57", "O3 | 2.52 -2.56 -1.26 | 0.00 -0.02 -0.02 | 0.00 0.00 | -1.53 -1.47", "O4 | 0.95 -0.61 -1.80 | -0.02 0.01 -0.03 | 0.02 0.00 | -1.47 -1.48", "O5 | 2.19 -2.42 1.12 | -0.02 0.14 -0.03 | 0.00 0.00 | -1.51 -1.52", "O6 | -0.14 2.94 -0.43 | 0.01 -0.02 -0.01 | 0.00 0.00 | -1.40 -1.40", "O7 | -0.52 2.05 2.12 | 0.03 0.01 0.02 | 0.00 0.00 | -1.40 -1.41", "O8 | -2.94 2.60 1.33 | 0.01 -0.02 0.01 | 0.00 0.00 | -1.45 -1.42", "O9 | -1.94 -0.01 -1.09 | 0.00 -0.01 -0.02 | 0.00 0.00 | -1.45 -1.45", "O10 | -2.52 2.56 -1.37 | -0.02 0.02 -0.04 | 0.00 0.00 | -1.43 -1.40", "O11 | -2.43 -0.13 1.54 | 0.01 -0.01 0.00 | 0.00 0.00 | -1.42 -1.43", "O12 | 3.34 0.06 -1.19 | -0.09 -0.04 0.07 | 0.00 0.00 | -1.38 -1.39", "O13 | 2.93 0.09 1.70 | 0.08 0.06 0.07 | 0.41 0.00 | -1.11 -1.36", "Hf1 | 1.16 1.03 2.50 | 0.03 -0.08 -0.07 | -0.01 0.00 | 2.77 2.77", "Hf2 | 1.12 -4.17 2.50 | -0.02 0.00 0.03 | 0.00 0.00 | 2.75 2.74", "O14 | 1.83 2.48 3.90 | 0.02 0.00 0.00 | 0.00 0.00 | -1.41 -1.42", "O15 | 4.60 2.17 2.17 | 0.06 0.06 0.00 | 0.01 0.00 | -1.36 -1.36"]}, "curves_in_HSE06": {"columns": "x | Q in u½Å | the cell's energy in eV above its own minimum, of Mg_Hf–Si_Hf(-1) | of Mg_Hf–Si_Hf(-2). Brackets mark a point that the curve leaves out, as one charge's electrons are changing their state there or before it, and a dash one that wasn't obtained.", "points": ["-0.95 | -3.86 | 2.635 | (7.523)", "-0.73 | -2.98 | 1.433 | 5.701", "-0.51 | -2.06 | 0.631 | 4.059", "-0.28 | -1.15 | 0.181 | 2.763", "0.00 | 0.00 | 0.000 | 1.559", "0.25 | 1.01 | 0.113 | 0.836", "0.50 | 2.03 | 0.409 | 0.362", "0.75 | 3.04 | 0.820 | 0.091", "1.00 | 4.06 | (1.244) | 0.000", "1.31 | 5.32 | (1.463) | 0.172", "1.56 | 6.34 | – | 0.685", "1.75 | 7.11 | – | 1.496", "1.91 | 7.76 | – | 2.707"]}, "host_crystal": {"primitive_cell_Å": ["5.1136 0.0000 -0.0068", "0.0000 5.1816 0.0000", "-0.8647 0.0000 5.2237"], "supercell_matrix": [[-1, 2, -1], [1, 2, 1], [2, -1, -1]], "nearest_image_Å": 12.4, "means_over_directions_in_r²SCAN": {"optical_permittivity": 4.55, "static_permittivity": 17.6, "mean_longitudinal_optical_phonon_meV": 83}, "masses_of_one_band_and_valley_in_HSE06": {"electron": {"density_of_states": 1.6, "harmonic_mean": 1.3}, "hole": {"density_of_states": 3.1, "harmonic_mean": 2.7}}}, "notes_on_the_results": {"notes_with_values_in_HSE06_unless_they_name_another_method": ["Mg_Hf–Si_Hf(-1) is never the lowest charge (a negative U), by at least 0.30 eV: 0 and -2 are equal at 1.64 eV from the valence band's edge.", "This Mg_Hf–Si_Hf(-2) lies 0.32 eV above the lowest that was found at that charge, and so is metastable. The level between the two charges' lowest states is at 1.35 eV from the valence band's edge.", "In DD-r²SCAN an atom ended over 0.25 Å from its start, so the values are for another structure than HSE06's.", "In DD-r²SCAN the bound on the electron's barrier holds only on this straight line. Two parabolas with the mean relaxation energy would cross at under half that height, so a bent path may be far lower.", "In DD-r²SCAN an atom moves by over 0.6 Å, so one straight vibration describes the change only roughly."]}, "run_times": ["HSE06 relaxation and search for lower electronic states in our DFT code, 4 runs (144 atoms): 30 to 51 s each on one H100.", "HSE06 in our DFT code: both charges' relaxations, the points of both curves, and the searches for lower electronic states (144 atoms): 238 s on one H100.", "HSE06 relaxation of the perfect supercell, and band edges in the primitive cell, in our DFT code (144 atoms): 19 s on one H200.", "HSE06 electron–phonon couplings with the band edges in our DFT code (144 atoms): 159 s on one H100.", "DD-r²SCAN in our DFT code: both charges' relaxations, the points of both curves, and the searches for lower electronic states (144 atoms): 371 s on one H100.", "DD-r²SCAN relaxation of the perfect supercell, and band edges in the primitive cell, in our DFT code (144 atoms): 17 s on one H200.", "HISS in our DFT code: both charges' relaxations, the points of both curves, and the searches for lower electronic states (144 atoms): 296 s on one H100.", "HISS relaxation of the perfect supercell, and band edges in the primitive cell, in our DFT code (144 atoms): 49 s on one H200.", "r²SCAN in our DFT code: both charges' relaxations, the points of both curves, and the searches for lower electronic states (144 atoms): 1,063 s on 32 vCPUs (Intel Xeon 6975P-C).", "r²SCAN relaxation of the perfect supercell, and band edges in the primitive cell, in our DFT code (144 atoms): 20 s on 32 vCPUs (AMD EPYC)."]}